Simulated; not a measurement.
{"material": "amorphous SiO₂/largely crystalline HfO₂ with an oxide layer of 50% Gd and 50% La", "family": "dipole layers between amorphous silica and largely crystalline hafnia", "design": {"dopant": "La", "codopant": "Gd", "share": 50}, "added_cations_1e14_per_cm2": {"Gd": 3.63, "La": 3.63}, "method": "Learned potentials made this structure. NEP89 quenched the two films, and PET-MAD relaxed them, and then, with every mass set to 25 u, melted the middle of the stack at 5000 K, held it at 3200 K for 4.5 ps, cooled it to 1400 K in 9 ps and then to 100 K, and relaxed it. r²SCAN in VASP at 420 eV (PAW, Γ point, dipole correction) then relaxed it for up to 12 steps, towards 0.12 eV/Å. Atoms tagged 0 stayed where the potentials put them, and those tagged 2 moved as one body. A threshold shift is the vacuum step of a blank, which is the same stack with a layer of HfO₂, less this stack's. The learned potential is poor for open 4f shells, so it melted Y in place of Gd, and only the DFT relaxation tells the two apart. There Gd is trivalent, with its 4f electrons held in the core, so their levels are left out of the gap. Our DFT code has no PAW file of Eu, Gd or Yb with 4f in the core, so VASP calculated these cells. The undoped ones are our DFT code's.", "check_against_measurements": "This method missed its check: for six elements, differences between mean shifts were 0.32 V off, where 0.25 was allowed and predicting no change gives 0.44. That supports a large change's direction, and not its size. The other quantities are unchecked. Measured with Gd alone, in other stacks: about −0.35 V from a cap of unknown dose, though +0.11 V without the gate's silicon overlayer (Caraveo-Frescas et al., Applied Physics Letters, 2012).", "limits": "There is no silicon channel, gate metal or fixed charge, and the layer was put at the interface by hand. The potentials have no explicit long-range electrostatics. PET-MAD's energies favour large dipoles more than r²SCAN's do, so it probably exaggerates differences between layers. The slab's free faces can set its gap. The melt's height is fixed by an assumed volume for each oxide, which the added thickness mostly repeats.", "note": "This is one small glass. Its step scatters from glass to glass by 0.6 to 1.2 V, depending on the layer, so only the mean of many is a prediction. A state's shares are of its weight inside VASP's PAW spheres, and another division would give other shares.", "zero_of_the_shifts": "The blank only adds HfO₂ to HfO₂, which should shift nothing, yet its vacuum step lies 0.26 ± 0.05 V from that of the stack with no layer, for an unknown cause. So the zero of these shifts is unsure by about that much, and those from the blank were mostly more negative than the measured ones.", "threshold_shift_of_all_cells_V": {"mean": -0.617, "standard_error": 0.077, "cells": 128, "mean_from_the_stack_with_no_layer": -0.352}, "r2SCAN": {"vacuum_step_hafnia_less_silica_eV": -0.803, "slab_gap_eV": 4.046, "highest_filled_state_shares": {"Si": 0.0, "O": 0.9, "Hf": 0.08, "La": 0.0, "Gd": 0.01}, "lowest_empty_state_shares": {"Si": 0.0, "O": 0.01, "Hf": 0.0, "La": 0.99, "Gd": 0.0}, "threshold_shift_V": -1.502, "largest_force_left_eV_per_angstrom": 0.11, "dopants": {"Gd": {"effective_coordination_number": 5.48, "oxygen_bond_angstrom": 2.287, "share_of_its_oxygens_on_Si": 0.64, "share_of_its_oxygens_on_Hf": 0.5}, "La": {"effective_coordination_number": 4.84, "oxygen_bond_angstrom": 2.403, "share_of_its_oxygens_on_Si": 0.53, "share_of_its_oxygens_on_Hf": 0.53}}, "Si_O_Si_bridges": 38, "oxygens_on_one_Si": 19, "O_O_bonds": 0}, "structure_from_the_learned_potentials": {"cell_angstrom": [10.5, 10.5, 30.0], "elements": "Si O Si Si Si O O Si O O Si O O O O O Si O Si O O O O Si O Si Si O O O O Si O O O Si Si Si O O O Si Si Si Si O Si O O O O O O Si O O Si O O O O O O O O O Si O O Si O O Hf Hf O O O O Hf O Hf O O O O O O O Hf O O O O Hf Hf O O O Hf Hf O O Hf Hf O O O Hf O O O O O O O Hf Hf O Hf O O O O O O O O Hf O Hf O Hf Hf O O Hf O Hf O Hf O Hf Hf O O O O O La Gd La Gd O O La O O Gd O O O La Gd O", "tags": "00010100000110000111010101100011010000111011011010101100001101001110101121222121112211121121222212212221221122112221221111221112121121122122111111111111111111111111", "positions_angstrom": [[4.517, 4.554, 6.457], [3.075, 4.313, 7.151], [4.161, 9.939, 6.474], [8.033, 5.907, 13.254], [8.043, 7.101, 6.54], [8.52, 6.81, 14.498], [4.951, 3.144, 5.801], [3.866, 0.668, 8.955], [1.1, 3.578, 8.817], [8.564, 9.489, 8.906], [5.426, 1.963, 6.818], [1.71, 0.8, 12.118], [3.945, 1.317, 15.775], [9.339, 2.092, 8.546], [1.422, 2.11, 6.71], [8.844, 5.83, 5.944], [1.598, 0.598, 7.291], [9.018, 0.935, 10.727], [0.343, 5.793, 12.529], [7.508, 9.447, 11.312], [9.036, 8.365, 6.602], [4.79, 4.626, 12.005], [6.899, 2.22, 7.383], [2.726, 7.97, 15.345], [2.257, 0.732, 8.769], [5.415, 6.055, 11.507], [8.817, 9.851, 10.488], [7.51, 6.721, 8.038], [4.508, 1.939, 8.172], [8.569, 0.456, 6.649], [4.127, 2.035, 13.038], [0.949, 9.855, 12.012], [5.689, 4.797, 7.564], [1.406, 4.734, 12.064], [2.621, 10.382, 6.255], [6.006, 6.187, 8.336], [9.541, 4.578, 6.659], [8.461, 1.982, 7.164], [4.42, 7.366, 11.64], [5.753, 5.994, 9.908], [10.329, 9.332, 10.946], [9.264, 9.726, 7.438], [7.758, 0.357, 15.289], [3.552, 8.286, 12.648], [1.624, 3.633, 7.264], [10.474, 10.068, 13.44], [10.353, 1.167, 13.974], [5.227, 0.574, 6.003], [6.774, 6.403, 12.345], [0.638, 4.596, 6.4], [0.561, 7.121, 13.294], [5.017, 7.252, 7.616], [4.258, 9.717, 13.06], [4.562, 6.454, 17.19], [9.304, 4.631, 8.293], [4.519, 5.859, 5.466], [5.155, 7.275, 5.989], [0.322, 10.137, 7.483], [9.726, 2.184, 12.909], [1.221, 1.625, 14.702], [6.736, 7.377, 5.605], [7.205, 2.363, 11.883], [4.384, 8.617, 5.568], [4.37, 9.854, 8.114], [1.386, 7.194, 15.754], [9.586, 3.431, 10.714], [8.792, 2.267, 11.576], [8.979, 3.137, 6.142], [2.121, 8.729, 11.988], [10.008, 3.449, 9.178], [6.802, 0.747, 14.062], [9.285, 5.58, 12.219], [3.64, 2.886, 23.013], [3.359, 3.938, 19.192], [8.884, 1.475, 22.528], [3.642, 1.514, 24.488], [1.893, 4.004, 22.711], [3.854, 0.167, 20.571], [0.142, 2.889, 23.009], [7.182, 0.298, 19.726], [5.505, 1.368, 20.18], [1.609, 4.995, 19.533], [5.389, 1.475, 22.528], [3.638, 6.774, 24.459], [2.011, 10.396, 18.677], [7.174, 5.452, 20.282], [1.958, 7.745, 18.821], [1.896, 9.261, 22.699], [5.533, 6.565, 20.462], [7.146, 0.698, 16.766], [7.141, 4.334, 24.532], [0.44, 0.094, 20.738], [3.637, 4.332, 24.534], [0.144, 8.144, 22.98], [5.389, 5.482, 24.097], [8.889, 4.001, 22.717], [9.245, 1.139, 15.193], [3.647, 9.57, 24.518], [8.894, 0.219, 24.105], [3.031, 0.69, 14.198], [5.389, 4.002, 22.722], [0.143, 4.334, 24.526], [7.144, 8.14, 22.984], [5.416, 1.787, 16.983], [0.14, 6.774, 24.451], [5.386, 6.729, 22.505], [3.607, 2.689, 20.861], [8.548, 3.923, 19.897], [5.398, 9.258, 22.702], [1.893, 6.734, 22.501], [8.21, 9.346, 15.664], [3.804, 7.816, 16.564], [7.138, 1.516, 24.489], [0.145, 9.572, 24.518], [0.143, 1.515, 24.479], [9.015, 0.803, 20.47], [3.645, 8.141, 22.981], [7.138, 6.774, 24.46], [0.487, 9.187, 19.128], [3.739, 7.924, 20.858], [10.064, 8.572, 17.406], [10.214, 4.277, 16.398], [8.885, 6.73, 22.502], [7.148, 9.571, 24.523], [7.198, 2.619, 20.873], [3.905, 5.361, 20.53], [0.261, 7.676, 20.753], [1.892, 5.482, 24.09], [5.131, 2.878, 18.688], [7.138, 2.888, 23.015], [9.61, 0.531, 18.419], [8.614, 7.174, 20.112], [8.89, 5.482, 24.092], [6.22, 3.165, 15.778], [6.925, 7.987, 20.946], [5.396, 0.22, 24.106], [1.897, 1.478, 22.526], [2.151, 1.177, 20.324], [8.893, 9.259, 22.7], [1.896, 0.22, 24.104], [2.304, 9.505, 15.071], [2.143, 6.627, 20.489], [8.162, 9.499, 17.913], [4.997, 7.162, 18.607], [2.021, 2.497, 18.727], [9.021, 9.178, 19.838], [5.085, 0.322, 18.355], [7.713, 7.635, 18.328], [2.905, 2.97, 11.422], [3.83, 9.156, 18.87], [7.753, 4.88, 16.38], [5.951, 0.249, 11.99], [10.052, 2.662, 20.556], [3.477, 5.266, 17.538], [0.784, 5.889, 17.532], [8.358, 3.219, 18.14], [4.318, 0.847, 10.479], [10.064, 8.252, 14.968], [3.398, 7.388, 13.988], [7.634, 4.512, 13.954], [9.512, 5.603, 19.206], [0.112, 2.231, 17.207], [5.994, 3.199, 13.613], [5.782, 5.977, 16.327]]}, "structure_after_r2SCAN": {"cell_angstrom": [10.5, 10.5, 30.0], "elements": "Si O Si Si Si O O Si O O Si O O O O O Si O Si O O O O Si O Si Si O O O O Si O O O Si Si Si O O O Si Si Si Si O Si O O O O O O Si O O Si O O O O O O O O O Si O O Si O O Hf Hf O O O O Hf O Hf O O O O O O O Hf O O O O Hf Hf O O O Hf Hf O O Hf Hf O O O Hf O O O O O O O Hf Hf O Hf O O O O O O O O Hf O Hf O Hf Hf O O Hf O Hf O Hf O Hf Hf O O O O O La Gd La Gd O O La O O Gd O O O La Gd O", "tags": "00010100000110000111010101100011010000111011011010101100001101001110101121222121112211121121222212212221221122112221221111221112121121122122111111111111111111111111", "positions_angstrom": [[4.517, 4.554, 6.457], [3.075, 4.313, 7.151], [4.161, 9.939, 6.474], [7.974, 5.767, 13.32], [8.043, 7.101, 6.54], [8.471, 6.682, 14.545], [4.951, 3.144, 5.801], [3.866, 0.668, 8.955], [1.1, 3.578, 8.817], [8.564, 9.489, 8.906], [5.426, 1.963, 6.818], [1.694, 0.728, 12.092], [3.891, 1.14, 15.729], [9.339, 2.092, 8.546], [1.422, 2.11, 6.71], [8.844, 5.83, 5.944], [1.598, 0.598, 7.291], [9.053, 0.892, 10.74], [0.269, 5.791, 12.464], [7.561, 9.376, 11.335], [9.036, 8.365, 6.602], [4.733, 4.579, 11.966], [6.899, 2.22, 7.383], [2.566, 7.794, 15.235], [2.257, 0.732, 8.769], [5.408, 5.994, 11.5], [8.846, 9.811, 10.485], [7.51, 6.721, 8.038], [4.508, 1.939, 8.172], [8.569, 0.456, 6.649], [3.995, 1.969, 13.063], [0.944, 9.782, 11.948], [5.689, 4.797, 7.564], [1.367, 4.766, 12.017], [2.621, 10.382, 6.255], [6.006, 6.187, 8.336], [9.541, 4.578, 6.659], [8.461, 1.982, 7.164], [4.464, 7.344, 11.61], [5.776, 5.97, 9.905], [10.364, 9.275, 10.842], [9.264, 9.726, 7.438], [7.64, 0.225, 15.274], [3.528, 8.215, 12.599], [1.624, 3.633, 7.264], [10.407, 10.01, 13.326], [10.285, 1.071, 13.945], [5.227, 0.574, 6.003], [6.753, 6.289, 12.375], [0.638, 4.596, 6.4], [0.402, 7.209, 13.074], [5.017, 7.252, 7.616], [4.215, 9.635, 13.082], [4.32, 6.205, 17.099], [9.304, 4.631, 8.293], [4.519, 5.859, 5.466], [5.155, 7.275, 5.989], [0.322, 10.137, 7.483], [9.68, 2.15, 12.929], [1.147, 1.493, 14.695], [6.736, 7.377, 5.605], [7.185, 2.297, 11.871], [4.384, 8.617, 5.568], [4.37, 9.854, 8.114], [1.228, 6.98, 15.583], [9.567, 3.394, 10.707], [8.772, 2.227, 11.576], [8.979, 3.137, 6.142], [2.143, 8.682, 11.877], [10.008, 3.449, 9.178], [6.702, 0.69, 14.059], [9.226, 5.403, 12.304], [3.376, 2.635, 22.922], [3.091, 3.702, 19.126], [8.619, 1.224, 22.437], [3.378, 1.263, 24.396], [1.629, 3.753, 22.62], [3.629, -0.052, 20.486], [-0.123, 2.639, 22.918], [6.953, 0.071, 19.776], [5.279, 1.152, 20.139], [1.353, 4.779, 19.42], [5.125, 1.225, 22.436], [3.374, 6.523, 24.367], [1.782, 10.154, 18.632], [6.917, 5.222, 20.188], [1.714, 7.507, 18.754], [1.631, 9.01, 22.608], [5.271, 6.308, 20.396], [7.045, 0.545, 16.758], [6.877, 4.084, 24.441], [0.204, -0.168, 20.674], [3.373, 4.081, 24.442], [-0.12, 7.893, 22.888], [5.125, 5.231, 24.006], [8.625, 3.75, 22.626], [9.165, 0.928, 15.155], [3.382, 9.319, 24.426], [8.629, -0.031, 24.014], [2.939, 0.566, 14.17], [5.124, 3.751, 22.63], [-0.121, 4.084, 24.435], [6.879, 7.89, 22.892], [5.308, 1.614, 16.984], [-0.124, 6.523, 24.36], [5.122, 6.478, 22.414], [3.324, 2.459, 20.79], [8.307, 3.707, 19.89], [5.134, 9.008, 22.611], [1.629, 6.483, 22.41], [8.001, 9.183, 15.594], [3.584, 7.597, 16.5], [6.874, 1.265, 24.398], [-0.119, 9.321, 24.426], [-0.122, 1.264, 24.387], [8.803, 0.547, 20.416], [3.381, 7.891, 22.89], [6.874, 6.524, 24.369], [0.261, 8.951, 19.071], [3.488, 7.674, 20.775], [9.87, 8.355, 17.33], [9.968, 4.1, 16.378], [8.621, 6.48, 22.411], [6.883, 9.32, 24.432], [6.914, 2.441, 20.813], [3.641, 5.12, 20.443], [0.005, 7.426, 20.674], [1.628, 5.231, 23.999], [4.878, 2.669, 18.659], [6.874, 2.637, 22.923], [9.38, 0.287, 18.372], [8.354, 6.942, 20.026], [8.626, 5.231, 24.001], [6.156, 3.003, 15.85], [6.663, 7.733, 20.852], [5.132, -0.031, 24.015], [1.632, 1.227, 22.435], [1.917, 0.932, 20.261], [8.629, 9.008, 22.609], [1.632, -0.031, 24.012], [2.156, 9.342, 14.98], [1.894, 6.386, 20.409], [7.957, 9.268, 17.836], [4.776, 6.872, 18.528], [1.774, 2.252, 18.676], [8.781, 8.925, 19.737], [4.957, 0.106, 18.293], [7.491, 7.399, 18.209], [2.861, 2.966, 11.463], [3.64, 8.932, 18.785], [7.574, 4.81, 16.485], [5.941, 0.152, 11.966], [9.809, 2.424, 20.507], [3.225, 5.021, 17.449], [0.575, 5.736, 17.419], [8.125, 2.992, 18.145], [4.326, 0.81, 10.472], [9.958, 8.22, 14.898], [3.294, 7.257, 13.886], [7.55, 4.4, 14.044], [9.236, 5.373, 19.107], [-0.162, 2.077, 17.24], [5.919, 3.064, 13.687], [5.508, 5.744, 16.177]]}, "run_times": ["melt and quench of 2 cells with the learned potential PET-MAD, 64 runs (164 atoms): 2,233 to 5,214 s each on 4 vCPUs (AMD EPYC, Intel Xeon).", "r²SCAN relaxation in VASP, 128 runs (164 atoms): 1,324 to 6,794 s each on 16 vCPUs (AMD EPYC, Intel Xeon).", "HSE06 single point in VASP, 4 runs (164 atoms): 1,535 to 2,508 s each on 16 vCPUs (AMD EPYC)."]}